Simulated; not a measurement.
{"formula": "Pd12Au3Sb", "space_group": "P4/mmm", "property": "core-level shift in X-ray photoemission", "of": {"line": "Sb 3d", "reference": "antimony, in space group 166"}, "method": {"name": "r²SCAN without spin–orbit coupling, with a core electron lifted to the Fermi level on one atom in a supercell of 64 atoms, and the valence electrons relaxed (ΔSCF). Our own script subtracts the reference crystal's result", "program": "VASP 6.6.1", "known_error": "Our only tests on magnets were ten lines of Fe, Co, Ni, NiO, Co₃Sn₂S₂, CuBi₂O₄ and VN (to which r²SCAN gives moments), of which divalent Cu's lay 1.5 eV below the measured one, and the others from 0.7 below to 0.4 above, while in ionic oxides without moments most lines were about 1 eV too high."}, "notes": ["A positive shift is a higher binding energy than the reference's. The initial-state part is from the level's depth in the ground state, and the screening part is positive where the hole is screened less well than in the reference. Satellites, vibrations and surfaces are left out.", "The level's depth is from the crystal's own cell, and the screening part from two runs of the supercell with the same settings, with the hole and without. There the hole's atom is a species of its own, and the others may have softer PAW files.", "The reference was calculated at its measured structure."], "caution": "The crystal's structure or ground state is in some doubt; see the notes after the results.", "structure": {"cell": {"a": 4.007, "c": 15.634}, "sites": [["Pd", "1a", 0, 0, 0], ["Pd", "1b", 0, 0, 0.5], ["Pd", "2g", 0, 0, 0.2491], ["Pd", "4i", 0, 0.5, 0.1245], ["Pd", "4i", 0, 0.5, 0.376], ["Au", "1c", 0.5, 0.5, 0], ["Au", "2h", 0.5, 0.5, 0.2493], ["Sb", "1d", 0.5, 0.5, 0.5]], "relaxed_in": "r²SCAN", "starting_structure": "a calculated one from the Alexandria database"}, "values": {"binding_energy_from_the_fermi_level_eV": 528.48, "binding_energy_shift_eV": 0.28, "initial_state_part_eV": 0.12, "screening_part_eV": 0.15, "counted_from": "the Fermi level", "reference_counted_from": "the Fermi level"}, "ground_state": {"method": "r²SCAN", "program": "our DFT code", "energy_above_hull_meV_per_atom": 17, "magnetic_order": "ferromagnetic", "kind_of_order_is_decided_in_this_method": false}, "notes_on_the_results": {"notes": ["The spins were started in the crystal's ferromagnetic order. The reference, antimony, is calculated with no moments allowed, so any shift includes what the moments themselves do.", "The remaining notes are on the crystal's structure and ground state.", "The magnetic order is undecided, since the lowest states are too close to rank with confidence. DFT often gives a metal weak moments that the real one lacks, so this one's may not be real."]}, "run_times": {"this_property": ["VASP, r²SCAN ground state with its core levels, 2 runs: 48 s (2 atoms, 3,584 k-points) and 15 min (16 atoms, 392 k-points, spin-polarised) on 16 vCPUs.", "VASP, r²SCAN ΔSCF core-level binding energy from a ground state and a core-hole run, 2 runs: 2.2 min (32 atoms, 3×3×3 k-mesh) and 35 min (64 atoms, 32 k-points, spin-polarised) on 16 vCPUs (AMD EPYC).", "Together these used 14 vCPU-hours.", "Its runs, timed or not, include those on its reference."]}}